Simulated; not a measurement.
{"formula": "AgHg2AlSe4", "space_group": "I-42m", "property": "large polarons", "method": {"name": "r²SCAN+rVV10, by Fröhlich's model and Feynman's solution of it, from the band masses, the Born charges and the vibrations at Γ, with the response to a field in r²SCAN", "program": "dft", "known_error": "In our tests on six simple semiconductors and halides, the electrons' coupling lay within 20% of the value that follows from measurements in five (listed by Devreese, arXiv:cond-mat/0004497) and was half of it in CuCl (whose measured phonon we took from memory), and holes, edges of d or f bands and compounds of Pb, Bi or Po weren't tested."}, "notes": ["Spin–orbit coupling is left out. Where the edge is made of the p, d or f levels of Hg or Se, it can change a mass severalfold, and the other values change with the mass.", "Masses are in electron masses, at the polar phonons' energy from each band edge, and α is the Fröhlich coupling. The model leaves out short-range forces, which can trap a carrier whatever its α.", "Here k is in the reciprocal vectors of the cell that is given.", "The remaining notes are on the crystal's structure and ground state.", "The ground state's two gaps alone don't show whether spin–orbit coupling has inverted the bands.", "r²SCAN+rVV10 puts Cu's and Ag's filled d levels too high, so such a compound's gap is typically 0.6 to 1.1 eV too narrow, and can close."], "caution": "Some of these results are doubtful; see the notes after them.", "structure": {"cell": {"a": 6.065, "c": 11.549}, "sites": [["Ag", "2a", 0, 0, 0], ["Hg", "4d", 0, 0.5, 0.25], ["Al", "2b", 0, 0, 0.5], ["Se", "8i", 0.233, 0.233, 0.3857]], "relaxed_in": "r²SCAN+rVV10", "starting_structure": "a calculated one from the Alexandria database"}, "values": {"electron_frohlich_coupling": null, "electron_polaron_binding_meV": null, "electron_polaron_mass_m_e": null, "hole_frohlich_coupling": null, "hole_polaron_binding_meV": null, "hole_polaron_mass_m_e": null, "mean_longitudinal_polar_phonon_meV": null}, "ground_state": {"method": "r²SCAN+rVV10", "program": "dft", "energy_above_hull_meV_per_atom": 17, "magnetic_order": "none"}, "notes_on_the_results": {"notes": ["A polar vibration is so soft that the coupling depends on small errors in the forces. The lowest polar one lies at 13 cm⁻¹, and its kinetic energy is 37% Hg, 36% Ag and 26% Se. Adding (2.5 meV)² to the square of each vibration's energy changes the coupling by more than our limit of 8%.", "ε∞ is 8.96 and ε₀ is too large to be sure of, and 1/ε∞ − 1/ε₀, as a mean over directions, is 0.0617. The longitudinal polar modes that screen most lie between 2 and 44 meV. One mean stands for them only roughly. Of all this, only ε∞ counts as a value.", "Electrons, at Γ: the conductivity mass is 0.058, and α uses ⟨√m⟩² = 0.058. Summed over the polar modes, α is 0.64, and with a mean phonon of 10 meV the length √(ħ/2mω) is 80.7 Å. The polaron is bound by 6.4 meV, and its mass is 0.065. None of these numbers for the electrons counts as a value, since they rest on that soft vibration.", "Holes, at Γ: the conductivity mass is 0.19, and α uses ⟨√m⟩² = 1.3. Summed over the polar modes, α is 3.37, and with a mean phonon of 9 meV the length √(ħ/2mω) is 17.7 Å. The polaron is bound by 32.7 meV, and its mass is 1.3. With the band's anisotropy, the coupling is taken to add to the polaron's mass as α = 6.03 would in a round band. By direction and band, the masses run from about 0.066 to 13 or more, so one mass stands for them only roughly. The polaron's mass is unsure, since at so strong a coupling it rises steeply with any error in α, and the carrier may trap itself. Another valley at a point near k = (0.52, 0, 0), 0.07 eV further from the gap, is left out. None of these numbers for the holes counts as a value, since they rest on that soft vibration, and since in some directions their band turns back short of the energy at which its mass is fitted, which can make the conductivity mass several times too light.", "The lowest vibration at Γ, at 13 cm⁻¹, is too near zero to tell whether the crystal would distort.", "With so narrow a calculated gap, ε∞ and a light band's mass can be far off, and the polarons' values with them."]}, "run_times": {"this_property": ["r²SCAN+rVV10 finite-difference Γ-point phonons with their ground state, 2 runs (8 atoms): 76 s (200 k-points) and 5.0 min (800 k-points) on 16 vCPUs (AMD EPYC).", "r²SCAN DFPT permittivity and Born charges with their ground state (8 atoms, 200 k-points, further k-points of its own for the field's response): 31 s on 16 vCPUs (AMD EPYC).", "r²SCAN+rVV10 single point with band energies, 4 runs (8 atoms, 5×5×5 k-mesh): from 10 s (bands at 11 k-points) to 15 s (bands at 49 k-points) on 4 vCPUs (AMD EPYC), summing to 47 s.", "Together these used 1.9 vCPU-hours."]}}